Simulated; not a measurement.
{"formula": "TlAgSe", "space_group": "Pnma", "property": "Seebeck coefficient against doping and temperature", "of": {"carriers": "holes"}, "method": {"name": "Boltzmann equation at a constant relaxation time, on r²SCAN's bands with spin–orbit coupling", "program": "The DFT code and BoltzTraP2 26.3.1", "known_error": "In our tests on 18 doped crystals with gaps under 1 eV in r²SCAN, it missed 76 measured coefficients by 24 μV/K in the median, and nine in ten by under 100. Our checks add no k-points between the lines that a note describes, so a value can occasionally be off by several times what they show, above all where many bands cross near an edge, as in a supercell."}, "notes": ["Each mass is that of one parabolic band with as many holes and the same conductivity or Seebeck coefficient. Those are of the holes alone, and count the undoped crystal's own among them.", "The values without an axis are for grains of all orientations side by side.", "While one sign of carrier conducts, the coefficient depends on how the relaxation time changes with energy, and not on its length. The second set of values has scattering in proportion to the density of states, which in doped crystals missed measurements by more, nearly always falling short, and sometimes had the wrong sign.", "Doping only moves the Fermi level in the static crystal's bands, which is crude at 10²¹ per cm³. Phonon drag and polarons are left out, and whether the crystal can be so doped or so heated isn't calculated.", "The remaining notes are on the crystal's structure and ground state.", "r²SCAN puts Cu's and Ag's filled d levels too high, so such a compound's gap is typically 0.6 to 1.1 eV too narrow, and can close.", "With spin–orbit coupling a gap in r²SCAN is usually too narrow, so it needn't be nearer the real one than the gap without."], "caution": "Some of these results are doubtful; see the notes after them.", "values": {"net_doping_per_cm3": [1e+18, 1e+19, 1e+20, 1e+21], "seebeck_coefficient_microvolt_per_K": {"300 K": [543, 349, 180, 71], "600 K": [660, 473, 283, 124], "900 K": [-15, 487, 342, 164]}, "seebeck_coefficient_with_scattering_by_density_of_states_microvolt_per_K": {"300 K": [451, 258, 101, 33], "600 K": [540, 376, 193, 63], "900 K": [-319, 302, 253, 95]}, "seebeck_coefficient_by_axis_microvolt_per_K": {"a": {"300 K": [547, 353, 188, 72], "600 K": [669, 484, 293, 135], "900 K": [2, 502, 357, 180]}, "b": {"300 K": [546, 351, 181, 72], "600 K": [659, 472, 282, 120], "900 K": [-40, 481, 339, 160]}, "c": {"300 K": [538, 344, 174, 67], "600 K": [653, 464, 274, 117], "900 K": [1, 479, 330, 152]}}, "conductivity_over_relaxation_time_1e18_per_ohm_m_s": {"300 K": [0.04, 0.39, 3.8, 34], "600 K": [0.036, 0.36, 3.5, 32], "900 K": [0.13, 0.34, 3.2, 29]}, "conductivity_over_relaxation_time_by_axis_1e18_per_ohm_m_s": {"a": {"300 K": [0.032, 0.32, 3.1, 30], "600 K": [0.031, 0.31, 3.1, 30], "900 K": [0.12, 0.31, 2.9, 29]}, "b": {"300 K": [0.047, 0.47, 4.5, 41], "600 K": [0.043, 0.43, 4.2, 38], "900 K": [0.16, 0.41, 3.8, 35]}, "c": {"300 K": [0.039, 0.39, 3.6, 30], "600 K": [0.033, 0.33, 3.2, 28], "900 K": [0.11, 0.3, 2.8, 25]}}, "undoped_seebeck_coefficient_microvolt_per_K": {"600 K": -309, "900 K": -213}, "undoped_seebeck_coefficient_with_scattering_by_density_of_states_microvolt_per_K": {"600 K": -567, "900 K": -391}, "undoped_seebeck_coefficient_by_axis_microvolt_per_K": {"a": {"600 K": -347, "900 K": -194}, "b": {"600 K": -324, "900 K": -234}, "c": {"600 K": -242, "900 K": -202}}, "undoped_conductivity_over_relaxation_time_1e18_per_ohm_m_s": {"600 K": 0.0061, "900 K": 0.14}, "undoped_conductivity_over_relaxation_time_by_axis_1e18_per_ohm_m_s": {"a": {"600 K": 0.0059, "900 K": 0.13}, "b": {"600 K": 0.0074, "900 K": 0.18}, "c": {"600 K": 0.0049, "900 K": 0.12}}, "undoped_carriers_of_each_sign_per_cm3": {"600 K": 4.9e+16, "900 K": 1.3e+18}, "fermi_level_below_the_valence_band_top_eV": {"300 K": [-0.09, -0.03, 0.05, 0.19], "600 K": [-0.25, -0.13, -0.01, 0.17], "900 K": [-0.4, -0.27, -0.08, 0.14]}, "conductivity_mass_in_electron_masses": {"300 K": [0.71, 0.71, 0.75, 0.83], "600 K": [0.79, 0.79, 0.81, 0.88], "900 K": [0.87, 0.88, 0.88, 0.96]}, "seebeck_mass_in_electron_masses": {"300 K": [1.5, 1.5, 1.7, 2.4], "600 K": [2.0, 2.0, 2.1, 2.4], "900 K": [2.2, 2.2, 2.2, 2.3]}, "highest_power_factor_over_relaxation_time_1e10_W_per_m_K2_s": {"300 K": 17, "600 K": 49, "900 K": 79}, "doping_at_that_power_factor_per_cm3": {"300 K": 9e+20, "600 K": 9e+20, "900 K": 1e+21}, "seebeck_coefficient_at_that_power_factor_microvolt_per_K": {"300 K": 76, "600 K": 128, "900 K": 164}, "with_a_coefficient_of_at_least_100_microvolt_per_K": {"highest_power_factor_over_relaxation_time_1e10_W_per_m_K2_s": {"300 K": 16}, "doping_at_that_power_factor_per_cm3": {"300 K": 4e+20}, "seebeck_coefficient_at_that_power_factor_microvolt_per_K": {"300 K": 101}}, "gap_of_these_bands_eV": 0.75}, "structure": {"cell": {"a": 8.419, "b": 4.67, "c": 7.559}, "sites": [["Tl", "4c", 0.0035, 0.25, 0.181], ["Ag", "4c", 0.3268, 0.25, 0.9155], ["Se", "4c", 0.1812, 0.25, 0.6016]], "relaxed_in": "r²SCAN", "starting_structure": "a calculated one from the Materials Project"}, "ground_state": {"method": "r²SCAN", "program": "dft", "energy_above_hull_meV_per_atom": 0, "magnetic_order": "none"}, "notes_on_the_results": {"notes": ["The undoped crystal's own electrons and holes change the coefficient by 10 μV/K or more up to 10¹⁸ per cm³ at 600 K and up to 10¹⁹ at 900 K, and the second set's often at heavier doping and lower temperature too. Those values, of which some even have their sign reversed, hang on the gap, and on giving electrons and holes the same relaxation time. r²SCAN usually makes a gap too narrow. HSE06 gives these bands a gap of 0.99 eV.", "The bands have a gap of 0.75 eV, against a gap of 0.91 eV without spin–orbit coupling.", "Within 0.3 eV of their top, the valence bands have maxima at a point near k = (0.23, 0, 0) (2 valleys), at a point near k = (0, 0.4, 0) (2 valleys, 0.05 eV lower), at Γ (one valley, 0.15 eV lower), at the zone-boundary point k = (0.5, 0, 0) (one valley, shared by 2 bands, 0.25 eV lower) and further off at other points. Here k is in the reciprocal axes of the conventional cell. Valleys with a barrier of under 15 meV between them count as one. Where two bands cross, the interpolation can make the crossing look like a valley.", "The sums count the calculated bands' states within 1.2 eV of the band edges, with BoltzTraP2's limit on the Fermi function's argument (fd._FD_XMAX) set to 60. For the second set, our script finds the mean squared velocity at each energy in bins of 0.005 meV, on up to eight randomly shifted k-meshes.", "BoltzTraP2 interpolated the bands from 1,079 k-points that symmetry leaves distinct, and misses further points near the edges by about 2 meV. The crystal's lattice planes lie up to 8.4 Å apart, so each k-point near a band edge was put on a line of 12 across the zone, at right angles to those planes. As a check, the sums were repeated with lines of half as many, and with a Fourier series that is smoother from one line to the next, each time with other random shifts. That changes the given tables of Seebeck coefficients and conductivities by 3% or less, with a coefficient's size taken as at least 86 μV/K and at most 500.", "The undoped values hang on the gap, and the coefficient above all on the assumption that electrons and holes have the same relaxation time. At 600 K they hold only for a perfect crystal, since a real one's defects can outnumber so few carriers. At 300 K so few carriers cross the gap that they aren't given.", "The highest power factor is sought among the dopings of 10¹⁷ to 10²¹ per cm³ that give the coefficient the carriers' own sign, and leave the Fermi level within 0.5 eV of the gap. At 900 K it is still rising at one of those limits. At 300 K its coefficient is under 100 μV/K in size, so the carriers' own conduction of heat would leave a poor thermoelectric."]}, "run_times": {"this_property": ["r²SCAN+SOC single point with band energies, 5 runs (12 atoms, 60 k-points): from 13 s (bands at 23 k-points) to 73 s (bands at 127 k-points) on 16 vCPUs, summing to 3.8 min.", "r²SCAN+SOC single point with band energies, 4 runs (12 atoms, 60 k-points): from 57 s (bands at 163 k-points) to 2.3 min (bands at 164 k-points) on 16 vCPUs (Intel Xeon), summing to 6.9 min.", "BoltzTraP2, band interpolation and Boltzmann transport, 3 runs (12 atoms, 12 bands): from 19 s to 44 s (both of those: 1,079 irreducible k-points) on 4 vCPUs (AMD EPYC), summing to 1.7 min.", "BoltzTraP2, band interpolation and search for valleys (12 atoms, 12 bands, 430 irreducible k-points): 10 s on 4 vCPUs (AMD EPYC).", "Together these used 3.0 vCPU-hours."]}}